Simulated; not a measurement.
{"formula": "Ho3Al5O12", "space_group": "Ia-3d", "property": "dielectric response", "method": {"name": "r²SCAN perturbation theory, at 0 K", "program": "our DFT code", "known_error": "In our tests against measurements, in r²SCAN, electronic permittivities of main-group and closed-shell compounds were typically 4% too high (65 crystals), and static ones under 20 were 4% off (85, mostly measured at room temperature); in oxides with 4f in the core, three electronic ones were within 7% and four static ones under 30 were 1 to 22% off."}, "notes": ["The indices and the reflectance, at normal incidence, hold well below the gap and above the vibrations, and the polarisability is by Clausius and Mossotti's relation.", "Tensors have x along a and y in the plane of a and b, and a Born tensor is that of the atom at its site's listed position, with a row for each direction of the field. An element's sites are numbered in the structure's order.", "The listed frequencies are harmonic, at Γ and transverse, with each degenerate set given once. Stability away from Γ wasn't calculated.", "The remaining notes are on the crystal's structure and ground state.", "Ho is calculated as trivalent, with its 4f electrons held in the core, so their moment and levels are left out. Its PAW file is pslibrary's, regenerated with an added f projector that was set by agreement with VASP.", "The gap in r²SCAN is usually too narrow, but the 4f levels that are left out, above all Pr's and Tb's, can really lie inside a wide gap, and make the real one narrower still."], "structure": {"cell": {"a": 11.963}, "sites": [["Ho", "24c", 0.125, 0, 0.25], ["Al", "16a", 0, 0, 0], ["Al", "24d", 0.375, 0, 0.25], ["O", "96h", 0.0304, 0.0513, 0.6491]], "relaxed_in": "r²SCAN", "starting_structure": "a calculated one from the Materials Project"}, "values": {"static_permittivity": 11.2, "electronic_permittivity": 3.4, "ionic_permittivity": 7.84, "refractive_index": 1.84, "principal_refractive_indices": [1.844, 1.844, 1.844], "birefringence": 0.0, "reflectance_below_the_gap": 0.088, "electronic_polarisability_Å3_per_formula_unit": 22.7, "static_permittivity_tensor": [[11.2, 0, 0], [0, 11.2, 0], [0, 0, 11.2]], "electronic_permittivity_tensor": [[3.4, 0, 0], [0, 3.4, 0], [0, 0, 3.4]], "born_charges_e": [{"site": "Ho", "mean": 3.69, "tensor": [[3.81, 0, 0], [0, 3.63, -0.19], [0, -0.19, 3.63]]}, {"site": "Al1", "mean": 3.02, "tensor": [[3.02, 0.13, 0.23], [0.23, 3.02, 0.13], [0.13, 0.23, 3.02]]}, {"site": "Al2", "mean": 2.69, "tensor": [[3.02, 0, 0], [0, 2.52, 0.09], [0, -0.09, 2.52]]}, {"site": "O", "mean": -2.1, "tensor": [[-2.09, -0.01, -0.01], [0.02, -2.03, 0.19], [0.01, 0.11, -2.17]]}], "infrared_active_frequencies_cm-1": [92, 126, 165, 206, 278, 321, 370, 387, 396, 435, 453, 473, 512, 565, 703, 733, 796], "permittivity_that_each_adds": [0.08, 1.11, 1.07, 0.43, 0.6, 0.6, 0.51, 0.33, 0.19, 0.99, 0.89, 0.09, 0.15, 0.07, 0.41, 0.23, 0.1], "other_optical_frequencies_cm-1": [100, 105, 106, 110, 129, 137, 138, 144, 163, 170, 177, 219, 239, 242, 244, 251, 261, 279, 281, 292, 306, 309, 316, 322, 324, 326, 332, 338, 357, 368, 370, 373, 376, 377, 383, 383, 395, 405, 413, 414, 421, 439, 439, 440, 447, 449, 451, 470, 474, 474, 517, 517, 520, 527, 534, 538, 545, 565, 570, 581, 601, 615, 651, 691, 704, 707, 718, 730, 731, 757, 759, 765, 765, 767, 789, 790, 799, 853, 864, 875], "highest_polar_longitudinal_frequency_cm-1": 860}, "measured": ["Measured: refractive index 1.858 (garnet, at 589 nm)."], "ground_state": {"method": "r²SCAN", "program": "our DFT code", "energy_above_hull_meV_per_atom": 0, "magnetic_order_without_4f_moments": "none"}, "notes_on_the_results": {"notes": ["Of the 7.84 that the ions add to the mean permittivity, 1.11 comes from the vibration at 126 cm⁻¹ (kinetic energy 87% Ho), 1.07 from that at 165 cm⁻¹ (42% Al, 36% O and 22% Ho) and 0.99 from that at 435 cm⁻¹ (62% O and 37% Al). The polar vibrations' mean frequency, weighted by what each adds and taken over inverse squares, is 226 cm⁻¹. That leaves out those under 126 cm⁻¹, which together add only 0.08.", "The lowest optical vibration's kinetic energy is 91% Ho, and the highest one's 59% O and 41% Al.", "The structure's symmetry forbids piezoelectricity."]}, "run_times": {"this_property": ["Our DFT code, r²SCAN DFPT Γ-point phonons, permittivity and Born charges with their ground state (80 atoms, 3×3×3 k-mesh): 4.2 min on one H100 GPU."]}}